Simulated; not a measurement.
{"fragment": "CHCHCHCCHCH", "formula": "C6H5", "face": "Rh(100)", "about": "Part of a network of reactions for the thermal atomic layer deposition of Rh on itself. The slab was cut from the crystal at rev-vdW-DF2's lattice (a = 3.811 Å), and is 7.6 Å thick, with its lowest 60% of atoms held. In rev-vdW-DF2 its surface energy is 14% above that of the lowest face that was tried, (111). In rev-vdW-DF2's tests of this slab with Cl, CO and an adatom, a finer k-mesh than the energies' moved an energy of adsorption by up to 0.01 eV (0.6%), a wider cell (where the site was the same) by 0.007 eV (0.4%), and more held layers by 0.02 eV (1.1%), where the percentages are of those energies' mean size.", "method": "Plane-wave PAW DFT. rev-vdW-DF2 made the structures and vibrations, from starts that learned potentials proposed, and r²SCAN+rVV10, optB88-vdW and RPBE are single points on those structures. optB88-vdW is close kin to rev-vdW-DF2, so their agreement shows little, and RPBE has no dispersion, so it binds large fragments too weakly. A star marks what is adsorbed. Each fragment is alone in its cell on a clean face, where a film that grows is crowded and rough. Energies are electronic, with no zero-point energy unless they say so. The slab is Rh80, with its lowest 48 atoms held, in a cell of 1.16 nm² by 22.5 Å, with a dipole correction. Its k-mesh is 2×2 shifted for structures and 3×3 for energies, which are extrapolated from a Gaussian smearing of 0.2 eV. Each energy had a search for lower electronic states. rev-vdW-DF2's also tested for a magnet, and the other methods have spin only where it found one. Free molecules and solids were relaxed in rev-vdW-DF2 too, in cells and meshes of their own, and each method has one cutoff for them and the slab. Atoms count as bonded within 1.22 times the sum of their covalent radii plus 0.1 Å, and hollows of different stacking aren't told apart. Wavenumbers are with the slab held still, so by the reduced mass the stretch of a bond to one of its atoms is too low, by up to about half where that atom is much the lighter.", "search": "The learned potential PET-MAD relaxed 112 starts, which were made by docking it at random sites. It then tried 96 changes to the lowest. Another learned potential relaxed 144 more starts. DFT relaxed 4 of the proposed structures.", "known_errors": ["Against 9 binding energies of H, O and small molecules on Ru, Rh and Ir, derived from measurements, the mean absolute error was 0.33 eV (29% of the mean size) in rev-vdW-DF2, 0.49 (43%) in r²SCAN+rVV10, 0.33 (29%) in optB88-vdW and 0.29 (25%) in RPBE. In rev-vdW-DF2, all of them were too strong. RPBE's error is mostly that of NH₃ and two alkanes, which it binds too weakly or not at all. In rev-vdW-DF2, 7 differences between them of over 0.2 eV (0.61 on average) were 25% off, and 100% had the right sign. So rev-vdW-DF2 missed our pass mark (0.2 eV and 25%, with differences under 50% off and 85% right in sign). Trends between faces are barely tested. No measured case had a halogen, a precursor or a large ligand, or was on Mo or a compound.", "A random 75 early fragments were searched again, about three times as hard and from another seed. In rev-vdW-DF2 that found a state over 0.1 eV lower (3% of a mean formation energy) in 6 of them, by at most 0.8 eV. The larger ones among them had had about 50 to 65 starts on PET-MAD, where later ones have 112."], "first_starts_that_became_something_else_on_PET-MAD": {"CHCHCCHCHC* + H*": 3, "cyclo[CCHCHCHCHCH]*": 3, "CHCHCCCHCH* + H*": 3, "CHCHCHCCCH* + H*": 3, "others": 15}, "formation_energy_eV": {"reaction": "6 CH4(g) → CHCHCHCCHCH* + 9.5 H2(g)", "rev-vdW-DF2": 4.73, "r²SCAN+rVV10": 5.17, "optB88-vdW": 4.85, "RPBE": 7.05, "range": "2.32 eV, 43% of their mean size (0.44 eV without RPBE)", "signs": "agree"}, "in_rev-vdW-DF2": {"bonded": "C to 2 Rh (×3); C to 1 Rh (×3)", "bonds_to_the_slab_Å": {"C1–Rh(s)": [2.0, 2.09], "C3–Rh(s)": [2.35], "C5–Rh(s)": [1.97, 2.12], "C6–Rh(s)": [2.22], "C8–Rh(s)": [2.22], "C10–Rh(s)": [1.99, 2.12]}, "own_bonds_Å": {"C1–C3": 1.42, "C3–C5": 1.45, "C5–C6": 1.42, "C6–C8": 1.45, "C8–C10": 1.43}, "bader_charge_e": -0.58, "bader_charges_e": {"C1": -0.22, "C3": -0.07, "C5": -0.2, "C6": -0.05, "C8": -0.06, "C10": -0.22}, "work_function_eV": {"clean": 5.37, "with_it": 4.67}, "d_band_centre_of_the_bonded_atoms_when_clean_eV": -1.69, "largest_move_of_a_slab_atom_Å": 0.15, "wavenumbers_cm-1": "114 228 236 292 319 329 353 414 465 504 509 578 667 720 730 811 845 884 922 970 1062 1120 1168 1192 1242 1326 1379 1416 2920 2980 2996 3000 3013", "poses_and_their_eV_above_it_on_the_structures_mesh": [["C to 2 Rh (×3); C to 1 Rh (×3)", 0.0], ["C to 2 Rh (×3); C to 1 Rh (×3)", 0.2], ["C to 2 Rh (×3); C to 1 Rh (×3)", 0.3]], "structure_Å": "C1 0.00 0.00 1.60; H2 -0.02 0.85 2.29; C3 -0.67 -1.19 1.98; H4 -1.36 -1.18 2.84; C5 -0.23 -2.51 1.53; C6 0.72 -3.35 2.16; H7 1.37 -2.88 2.92; C8 0.75 -4.80 2.17; H9 1.44 -5.22 2.91; C10 -0.19 -5.70 1.59; H11 -0.28 -6.68 2.09; Rh(s) -1.48 -0.01 0.12; Rh(s) 1.28 -0.01 0.06; Rh(s) -1.51 -2.76 0.06; Rh(s) 1.33 -2.71 0.13; Rh(s) 1.32 -5.45 0.13; Rh(s) -1.45 -5.44 0.08"}, "run_times": ["a search for a fragment's poses with the learned potential PET-MAD (91 atoms): 556 s on 16 vCPUs (AMD EPYC).", "relaxations with a learned potential, and not DFT (91 atoms): 22 s on one shared H100.", "rev-vdW-DF2 relaxation of a slab, 5 runs (80 to 91 atoms): 67 to 359 s each on 16 vCPUs (AMD EPYC, Intel Xeon).", "rev-vdW-DF2 single point on a slab, with a search for lower electronic states, 3 runs (80 to 91 atoms): 26 to 531 s each on 16 vCPUs (AMD EPYC).", "r²SCAN+rVV10 single point on a slab, with a search for lower electronic states, 2 runs (80 to 91 atoms): 183 to 309 s each on 16 vCPUs (AMD EPYC, Intel Xeon).", "optB88-vdW single point on a slab, with a search for lower electronic states, 2 runs (80 to 91 atoms): 47 to 98 s each on 16 vCPUs (AMD EPYC, Intel Xeon).", "RPBE single point on a slab, with a search for lower electronic states, 2 runs (80 to 91 atoms): 41 to 47 s each on 16 vCPUs (AMD EPYC, Intel Xeon).", "rev-vdW-DF2 force constants of an adsorbate by finite differences in the DFT code, 2 runs (91 atoms): 642 to 736 s each on 16 vCPUs (AMD EPYC)."]}